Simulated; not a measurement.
{"molecule": "Al(hfac)", "what": "The cross section and rate for the ionisation of (hexafluoroacetylacetonato)aluminium by electrons, with its polarisability, in the gas", "formula": "C5HAlF6O2", "ligands": {"hfac": "hexafluoroacetylacetonato"}, "about": "Each species is calculated as one molecule in vacuum, in its lowest form found. Molecules are chosen to fill series, and some have never been made.", "series": ["The ions of M(hfac), in the gas", "The ions of AlX, in the gas", "The ions of AlMeₙ(hfac), in the gas"], "method": {"structure": "The lowest form found of the neutral, a singlet, from starts that the learned potential OrbMol-v2 proposed. It was relaxed in ωB97X-D3(BJ), in PySCF.", "cross_section": "The binary-encounter-Bethe (BEB) model of Kim and Rudd (Phys. Rev. A 50, 3954), a formula with no fitted constant, on the binding and kinetic energies of Hartree–Fock orbitals from PySCF 2.15.1. Those are in def2-TZVP. The level with the largest share (96%) of the orbital that ωB97X-D3(BJ)'s ion lacks is moved to ωB97M-V's vertical ionisation energy, as is any that lies above that, and the others keep Hartree–Fock's energies, which are often too deep. The rates depend strongly on those levels, so they're rougher than the peak. It's the total over all the ions that a collision gives, but leaves out excitation followed by autoionisation. Orbitals of like energies are listed together. Atoms beyond Ne have that basis uncontracted, and SBKJC core potentials, after Huo and Kim (Chem. Phys. Lett. 319, 576). Ionisation from those cores is left out.", "on_G₀W₀'s_levels": "The same sum, on ωB97X-D3(BJ)'s orbitals in that basis, with their binding energies from PySCF's G₀W₀ (density-fitted, by analytic continuation), and with no level moved. Each estimates a band of the photoelectron spectrum, without spin–orbit coupling, though beyond about 20 eV a real band often breaks up into satellites. Levels that DFT puts deeper than 40 eV only keep DFT's energies, and are marked so. A level's make-up is Löwdin's, in the free atoms' orbitals.", "dipole_and_polarisability": "ωB97M-V without its VV10 term, in PySCF, with all electrons in x2c-TZVPPall and diffuse functions. The polarisability is the electronic part alone, from the dipole in small static fields."}, "checks_against_measurements": ["On 13 measured peak cross sections of main-group molecules (etchants, CO2 and halides of Si, Ga, Ge and Sn), BEB on Hartree–Fock's levels is off by a mean of 1.54 Å² (20.6%), and it misses the limits that were set beforehand (20% in values, 50% in their differences, and 85% of those with the right sign). Its mean signed error is -9.8%, and its largest is 3.71 Å². Its differences between related molecules are 38% off, and 10 of the 11 that are clearly not zero have the right sign. On those 13, BEB on G₀W₀'s levels is off by 22.7%, and misses the limits too. On 7 more (alcohols, oxides of nitrogen and C2H2), which are too few to judge, the two are off by 12.5% and 20.6%, or 16.1% and 19.5% with a rough value for SiMe4.", "The rates, and the cross sections away from the peak, aren't checked.", "On 240 measured photoelectron bands up to 20 eV, of 50 small closed-shell molecules with no metal (matched in order), G₀W₀ is off by a mean of 0.24 eV (1.6%) and at most 1.0 eV, which passes the limit of 3% that was set beforehand. On 58 measured first bands of closed shells, many with heavy atoms, G₀W₀ is off by a mean of 0.15 eV (1.3%) and at most 0.5 eV, which passes the limit of 3% that was set beforehand. Radicals' aren't checked.", "On 16 measured polarisabilities (of hydrides, halides, three metallocenes and OsO4), ωB97M-V is off by a mean of 0.31 Å³ (3.6%), which passes the limit of 6% that was set beforehand, as do its trends. It had no case like this one, so this counts as unchecked."], "vertical_ionisation_energy_eV": {"ωB97M-V": 8.46, "PBE0-D3(BJ)": 8.28, "r²SCAN-D4": 8.1, "B2GP-PLYP-D3(BJ)": 8.29}, "Hartree–Fock_orbitals_[binding_eV,kinetic_eV,electrons]": [[8.1, 12.4, 2, "moved to the ionisation energy"], [11.3, 39.0, 2], [13.7, 67.5, 2], [15.5, 60.0, 2], [16.3, 55.4, 2], [17.4, 61.4, 2], [17.6, 50.1, 2], [17.7, 71.6, 2], [18.5, 94.6, 4], [19.0, 89.3, 8], [19.4, 57.2, 2], [19.9, 79.0, 4], [20.2, 83.4, 4], [20.6, 67.4, 2], [22.0, 66.6, 2], [22.1, 57.7, 2], [23.3, 74.8, 8], [24.5, 60.7, 2], [25.5, 69.0, 2], [27.8, 68.0, 2], [29.0, 63.4, 2], [30.9, 49.8, 2], [39.7, 70.7, 4], [45.3, 105.0, 8], [47.9, 91.1, 4], [309.5, 436.0, 6], [314.2, 436.5, 4], [561.2, 794.4, 4], [717.6, 1013.4, 12]], "BEB_cross_section_Å²": {"10 eV": 0.502, "12 eV": 1.18, "15 eV": 2.2, "20 eV": 4.03, "30 eV": 8.8, "50 eV": 14.2, "70 eV": 16.4, "100 eV": 17.2, "200 eV": 15.3, "500 eV": 9.88, "1000 eV": 6.25}, "its_peak": {"eV": 102, "Å²": 17.2}, "BEB_rate_coefficient_for_Maxwellian_electrons_m³_per_s": {"kT = 2 eV": {"value": 5.7e-16, "with_the_methods'_highest_and_lowest_ionisation_energies": [5.7e-16, 7.2e-16]}, "kT = 3 eV": {"value": 3.4e-15, "with_the_methods'_highest_and_lowest_ionisation_energies": [3.4e-15, 4e-15]}, "kT = 5 eV": {"value": 1.8e-14, "with_the_methods'_highest_and_lowest_ionisation_energies": [1.8e-14, 2e-14]}, "kT = 10 eV": {"value": 9.3e-14, "with_the_methods'_highest_and_lowest_ionisation_energies": [9.3e-14, 9.8e-14]}}, "on_G₀W₀'s_levels": {"G₀W₀_levels_[binding_eV,kinetic_eV,electrons,make-up]": [[8.4, 15.2, 2, "71% Al 3s"], [10.7, 43.7, 2, "58% C 2p, 36% O 2p"], [11.8, 70.1, 2, "64% O 2p, 20% C 2p"], [13.4, 63.6, 2, "59% O 2p"], [14.7, 65.4, 2, "57% O 2p, 23% F 2p"], [15.5, 75.8, 4, "56% F 2p"], [15.9, 83.7, 2, "77% F 2p"], [15.9, 96.2, 4, "99% F 2p"], [16.5, 87.1, 6, "87% F 2p"], [16.6, 68.2, 2, "55% F 2p, 23% C 2p"], [17.4, 52.6, 2, "29% C 2p, 28% F 2p"], [17.4, 70.2, 2, "68% F 2p"], [17.4, 83.3, 6, "93% F 2p"], [18.0, 59.1, 2, "41% O 2p, 35% C 2p"], [19.2, 63.6, 2, "34% F 2p, 32% C 2p"], [19.5, 55.5, 2, "39% O 2p"], [20.9, 75.7, 8, "70% F 2p"], [21.7, 61.4, 2, "42% F 2p, 33% C 2p"], [22.6, 72.3, 2, "48% F 2p, 22% C 2p"], [24.4, 69.3, 2, "33% F 2p, 24% C 2p"], [25.2, 64.1, 2, "31% C 2p, 26% C 2s"], [26.4, 50.9, 2, "48% C 2s, 30% C 2p"], [33.5, 71.4, 4, "56% O 2s"], [38.8, 105.3, 8, "81% F 2s"], [40.3, 89.3, 4, "68% F 2s, 21% C 2s", "DFT's"], [283.0, 435.4, 6, "99% C 1s", "DFT's"], [287.4, 435.9, 4, "100% C 1s", "DFT's"], [524.6, 793.8, 4, "100% O 1s", "DFT's"], [675.5, 1012.8, 12, "100% F 1s", "DFT's"]], "BEB_cross_section_Å²": {"10 eV": 0.481, "12 eV": 1.18, "15 eV": 2.36, "20 eV": 5.24, "30 eV": 11.2, "50 eV": 17.5, "70 eV": 19.8, "100 eV": 20.5, "200 eV": 17.9, "500 eV": 11.5, "1000 eV": 7.22}, "its_peak": {"eV": 98, "Å²": 20.5}, "BEB_rate_coefficient_for_Maxwellian_electrons_m³_per_s": {"kT = 2 eV": 6e-16, "kT = 3 eV": 3.8e-15, "kT = 5 eV": 2.2e-14, "kT = 10 eV": 1.2e-13}, "agreement": "Its first level, at 8.42 eV, is 1% below ωB97M-V's vertical ionisation energy. Its peak is 19% above that on Hartree–Fock's levels, and its rate at kT = 3 eV is 12% above theirs."}, "in_ωB97M-V": {"dipole_moment_D": 1.62, "mean_polarisability_Å³": 16.7}, "atoms_in_ωB97X-D3(BJ)_Å": "Al 0.000 0.000 0.000; F -2.791 3.701 0.274; C -1.943 3.590 1.305; F -2.595 3.039 2.337; F -1.557 4.824 1.664; C -0.745 2.700 0.905; O -1.068 1.523 0.578; C 0.550 3.224 0.930; C 1.614 2.396 0.565; C 3.058 2.946 0.580; F 3.809 2.229 1.425; F 3.591 2.857 -0.645; F 3.102 4.231 0.965; O 1.531 1.188 0.204; H 0.726 4.255 1.227", "run_times": ["ωB97X-D3(BJ) relaxations of a neutral species, with its vibrations, and its single points in four functionals and with spin–orbit coupling, and its ions at that structure, its Hartree–Fock orbitals and its dipole in small fields, in PySCF (15 atoms): 1,166 s on 16 vCPUs (AMD EPYC).", "ωB97X-D3(BJ) single points of a neutral and its cation, with the neutral's Hartree–Fock orbitals and G0W0 levels, in PySCF (15 atoms): 366 s on 16 vCPUs (AMD EPYC)."]}